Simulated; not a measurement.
{"formula": "Sc3CoAl", "space_group": "C2/m", "property": "altermagnetism and spin splitting", "method": {"name": "r²SCAN", "program": "dft", "known_error": "Its classing of a given order agreed with a second analysis for all 137 antiferromagnets in our tests, so it is as sure as the calculated order and structure."}, "notes": ["The remaining notes are on the crystal's structure and ground state.", "r²SCAN puts the magnetic metals Cr, Fe and Co too low in energy beside many of their compounds, so one that has been made can seem unstable, most of all where that element is among its competing phases."], "caution": "The crystal's structure or ground state is in some doubt; see the notes after the results.", "structure": {"cell": {"a": 15.083, "b": 3.986, "c": 6.375, "beta": 93.86}, "sites": [["Sc", "4i", 0.0033, 0, 0.248], ["Sc", "4i", 0.2132, 0, 0.3332], ["Sc", "4i", 0.3522, 0, 0.0144], ["Co", "4i", 0.167, 0, 0.7243], ["Al", "4i", 0.4018, 0, 0.4777]], "relaxed_in": "r²SCAN", "starting_structure": "a calculated one from the Alexandria database"}, "values": {"is_altermagnet": false, "largest_spin_moment_within_a_sphere_μB": 0.47}, "ground_state": {"method": "r²SCAN", "program": "dft", "energy_above_hull_meV_per_atom": 87, "magnetic_order": "antiferromagnetic", "kind_of_order_is_decided_in_this_method": false}, "notes_on_the_results": {"notes": ["In the calculated order, spins are parallel out to 3.99 Å, and opposed in all of the Co–Co pairs at 4.40 Å and in all at 4.63 Å. The real crystal's pattern can be another.", "It isn't an altermagnet, since a translation takes one spin's atoms to the other's, which makes the two spins' bands the same at every k-point. None of the orders that were searched is one.", "The remaining notes are on the crystal's structure and ground state.", "The magnetic order is undecided, since the lowest states are too close to rank with confidence. Only some starts reach its moments, and DFT often gives such a metal moments that the real one lacks, so this one's may not be real."]}}